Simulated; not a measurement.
{"material": "amorphous Si₄₆Sr₃₈Al₁₆ oxide", "family": "silicate glasses and oxynitrides", "design": {"base": "Si", "second": "Al", "second_percent": 16, "third": "Sr", "third_percent": 38, "fourth": null, "fourth_percent": 0, "nitrogen": 0}, "nominal_atomic_percent": {"Al": 6.3, "O": 60.63, "Si": 18.11, "Sr": 14.96}, "method": "One cell of this glass, which learned potentials quenched from the melt and DFT then relaxed. One cell's values scatter about the glass's. Springs kept the hot anions from pairing. So fast a quench leaves more disorder than a real glass has, and the composition may really crystallise or unmix. VASP then calculated the cells in r²SCAN+rVV10 at one k-point, without spin. A cell counts as relaxed if no force is over 0.15 eV/Å. A learned potential proposes how the ions follow a strain or a field, and directions in which it slides are pinned. That can leave one cell's modulus a fifth too high. The moduli are Voigt's averages, an upper bound. Neighbours are counted within 1.32 times the cation's usual distance to its three nearest anions, and their means are over the cations. The mean bond length averages each kind of bond's median. The formation energy is from the elements' crystals and molecules, whose runs had their own cutoff and k-meshes, with no correction. The electrons' responses are plain r²SCAN's. The spectrum is of independent electrons on a finer mesh, with the empty bands raised by HSE06's shift. Tauc's line is fitted where α is 30,000 to 200,000 per cm, and no gap is given where it ends well below the cells' lowest transitions. The index is at 633 nm, from ε∞ in a finite field, with that spectrum's dispersion.", "check_against_measurements": {"summary": "Against measurements on dense films and bulk glasses of oxides and oxynitrides, this method's mean error, and its root-mean-square error in a change, were: density 1% low and 5% (45 cases); Young's modulus 18% low and 21% (29 cases); index 1% high and 3% (34 cases); dielectric constant κ 3% low and 37% (76 cases); Tauc gap 13% low and 23% (31 cases, and 1 with no value). Over amorphous materials of all sorts, they were 1% high and 2% for 50 bond lengths, and 1% high and 13% for 53 coordination numbers. No formation energy or thermal conductivity was compared.", "properties": {"density": {"bar": "met", "least_change_taken_as_resolved": "12%"}, "Young's modulus": {"bar": "missed, with an error in a change of 21% (23% among films), against a bar of 11% and 64% for predicting no change", "least_change_taken_as_resolved": "26%"}, "refractive index": {"bar": "missed, with an error in a change of 4.1% among films, against a bar of 3.5% and 19% for predicting no change", "least_change_taken_as_resolved": "7%"}, "dielectric constant κ": {"bar": "missed, with an error in a change of 37% (45% among films), against a bar of 15% and 90% for predicting no change", "least_change_taken_as_resolved": "45%"}, "Tauc gap": {"bar": "missed, with an error in a change of 23%, against a bar of 9% and 39% for predicting no change", "least_change_taken_as_resolved": "26%"}, "mean bond length": {"bar": "missed, with an error in a change of 2.7% among films, against a bar of 2% and 22% for predicting no change", "least_change_taken_as_resolved": "4%"}, "mean coordination number": {"bar": "missed, with an error in a change of 13% (15% among films), against a bar of 10% and 69% for predicting no change", "least_change_taken_as_resolved": "17%"}}}, "atoms_in_the_cell": {"Al": 6, "O": 60, "Si": 18, "Sr": 15}, "density_g_per_cm3": 3.33, "youngs_modulus_gpa": 73.932, "mean_coordination": 5.128, "mean_bond_length_angstrom": 2.157, "formation_energy_ev_per_atom": -3.197, "static_dielectric_constant": 8.163, "refractive_index": 1.612, "tauc_gap_ev": 5.838, "bulk_modulus_gpa": 56.485, "shear_modulus_gpa": 28.838, "electronic_dielectric_constant": 2.557, "hse06_gap_between_levels_at_gamma_ev": 4.799, "failures": [], "structure_from_the_learned_potential": {"cubic_cell_side_angstrom": 11.408, "positions_angstrom": {"Al": [[7.98, 4.081, 9.177], [2.99, 10.376, 8.379], [7.042, 11.02, 5.462], [3.965, 4.647, 1.578], [6.884, 6.723, 10.369], [7.85, 1.447, 3.287]], "O": [[1.716, 4.563, 4.702], [2.957, 6.75, 4.266], [3.685, 4.261, 11.36], [2.176, 10.73, 0.796], [10.539, 5.052, 0.502], [5.573, 3.268, 6.957], [11.227, 11.315, 6.516], [4.49, 5.585, 7.143], [2.438, 5.3, 2.13], [0.85, 8.294, 1.613], [0.54, 7.706, 7.654], [7.189, 1.186, 6.283], [0.265, 7.64, 10.282], [5.418, 10.433, 5.647], [7.284, 8.144, 9.324], [7.48, 11.27, 3.81], [7.603, 2.535, 8.431], [7.063, 7.575, 2.246], [6.991, 5.427, 6.352], [5.583, 7.337, 11.383], [1.911, 1.527, 3.203], [6.611, 2.628, 3.578], [6.971, 10.857, 9.496], [8.49, 6.484, 11.089], [2.585, 6.97, 9.329], [0.414, 6.367, 3.435], [8.793, 3.457, 10.616], [1.477, 1.921, 5.783], [9.29, 4.734, 5.342], [11.372, 3.634, 10.063], [8.343, 9.549, 0.036], [2.256, 0.381, 7.756], [2.838, 11.319, 5.077], [4.38, 7.84, 2.236], [8.174, 1.346, 1.507], [1.808, 4.13, 8.32], [4.32, 10.544, 9.56], [4.094, 2.099, 4.76], [9.625, 1.822, 3.388], [8.315, 4.816, 1.789], [9.38, 9.77, 9.067], [8.131, 9.99, 6.307], [6.624, 5.075, 9.718], [5.205, 4.459, 4.691], [9.004, 4.962, 8.071], [10.701, 8.803, 3.684], [8.881, 7.113, 6.605], [5.473, 5.506, 1.887], [5.372, 1.146, 8.299], [3.542, 9.186, 4.248], [4.415, 3.149, 2.395], [2.133, 2.146, 9.994], [10.482, 11.272, 1.702], [9.82, 7.12, 1.917], [0.171, 1.95, 8.066], [1.796, 9.491, 9.326], [5.522, 7.394, 4.688], [10.599, 2.398, 0.881], [5.374, 1.25, 10.926], [3.451, 9.445, 6.947]], "Si": [[11.21, 7.668, 2.645], [5.065, 3.033, 3.871], [3.85, 10.135, 5.542], [8.661, 5.517, 6.569], [1.896, 5.693, 3.608], [6.445, 2.001, 7.438], [0.958, 0.916, 7.017], [4.201, 7.745, 3.893], [1.09, 2.911, 9.08], [9.803, 1.3, 1.806], [7.987, 9.594, 9.911], [9.192, 5.9, 1.022], [10.27, 3.578, 11.231], [5.717, 7.099, 1.576], [2.587, 1.467, 4.636], [5.52, 0.245, 9.688], [1.319, 7.932, 9.068], [5.504, 4.756, 6.288]], "Sr": [[11.103, 3.335, 4.592], [6.484, 8.179, 6.819], [7.351, 5.69, 3.772], [11.389, 9.955, 11.195], [2.195, 5.973, 6.822], [1.518, 5.598, 11.107], [1.27, 10.476, 2.944], [9.751, 7.212, 8.988], [9.17, 0.426, 7.803], [8.5, 9.522, 2.34], [2.978, 1.531, 0.706], [4.116, 3.732, 9.129], [6.7, 3.175, 0.701], [3.4, 8.953, 11.385], [10.386, 9.014, 6.081]]}}, "structure_relaxed_by_dft": {"cubic_cell_side_angstrom": 11.363, "positions_angstrom": {"Al": [[7.983, 4.028, 9.148], [2.933, 10.373, 8.335], [6.997, 10.965, 5.443], [3.966, 4.612, 1.553], [6.856, 6.663, 10.323], [7.79, 1.422, 3.304]], "O": [[1.816, 4.524, 4.69], [2.899, 6.805, 4.245], [3.682, 4.235, 11.291], [2.133, 10.677, 0.782], [10.526, 5.043, 0.533], [5.567, 3.25, 6.893], [11.165, 11.277, 6.508], [4.491, 5.585, 7.142], [2.465, 5.295, 2.115], [0.877, 8.182, 1.609], [0.533, 7.664, 7.616], [7.208, 1.185, 6.225], [0.261, 7.6, 10.24], [5.358, 10.457, 5.668], [7.265, 8.084, 9.288], [7.394, 11.189, 3.777], [7.576, 2.496, 8.407], [7.04, 7.55, 2.229], [6.98, 5.408, 6.315], [5.557, 7.304, 11.32], [1.848, 1.577, 3.159], [6.572, 2.611, 3.616], [6.929, 10.782, 9.457], [8.458, 6.441, 11.056], [2.615, 7.037, 9.303], [0.39, 6.242, 3.42], [8.802, 3.419, 10.588], [1.395, 1.969, 5.733], [9.278, 4.71, 5.293], [0.035, 3.586, 10.113], [8.324, 9.496, 0.049], [2.259, 0.438, 7.676], [2.771, 11.316, 5.027], [4.36, 7.821, 2.213], [8.139, 1.338, 1.523], [1.805, 4.16, 8.337], [4.273, 10.502, 9.506], [4.029, 2.135, 4.757], [9.565, 1.761, 3.438], [8.302, 4.763, 1.802], [9.355, 9.711, 9.036], [8.074, 9.926, 6.291], [6.62, 5.007, 9.694], [5.163, 4.484, 4.659], [8.993, 4.911, 8.033], [10.712, 8.735, 3.697], [8.864, 7.078, 6.582], [5.462, 5.48, 1.869], [5.357, 1.11, 8.213], [3.543, 9.22, 4.193], [4.409, 3.121, 2.37], [2.192, 2.103, 9.913], [10.434, 11.198, 1.727], [9.761, 7.09, 1.947], [0.162, 1.967, 8.064], [1.713, 9.516, 9.269], [5.487, 7.388, 4.673], [10.574, 2.404, 0.979], [5.35, 1.267, 10.841], [3.367, 9.424, 6.899]], "Si": [[11.182, 7.587, 2.653], [5.026, 3.039, 3.866], [3.797, 10.147, 5.515], [8.649, 5.48, 6.533], [1.923, 5.667, 3.596], [6.437, 1.984, 7.377], [0.926, 0.955, 6.974], [4.173, 7.76, 3.868], [1.114, 2.901, 9.065], [9.762, 1.273, 1.852], [7.956, 9.532, 9.877], [9.16, 5.869, 1.036], [10.262, 3.556, 11.243], [5.692, 7.074, 1.558], [2.519, 1.517, 4.601], [5.487, 0.234, 9.618], [1.304, 7.938, 9.026], [5.486, 4.753, 6.259]], "Sr": [[11.077, 3.426, 4.376], [6.447, 8.127, 6.817], [7.325, 5.673, 3.757], [11.286, 9.89, 11.152], [2.2, 5.965, 6.802], [1.546, 5.581, 11.031], [1.258, 10.424, 2.933], [9.719, 7.159, 8.949], [9.135, 0.407, 7.792], [8.484, 9.467, 2.358], [2.976, 1.508, 0.695], [4.129, 3.648, 9.083], [6.669, 3.143, 0.681], [3.355, 8.895, 11.318], [10.348, 8.982, 6.07]]}}, "run_times": ["melt and quench on the learned potential PET-MAD-S 1.6 (with VASP's single points, to correct its pressure), 6 runs (97 to 104 atoms): 6,187 to 8,595 s each on 4 vCPUs (AMD EPYC).", "r²SCAN+rVV10 relaxation in VASP, 6 runs (97 to 104 atoms): 352 to 1,188 s each on 16 vCPUs (AMD EPYC, Intel Xeon).", "r²SCAN response to a field in VASP, 4 runs (99 atoms): 708 to 2,192 s each on 16 vCPUs (AMD EPYC, Intel Xeon).", "r²SCAN+rVV10 force constants in VASP, 4 runs (99 atoms): 508 to 628 s each on 16 vCPUs (AMD EPYC, Intel Xeon).", "r²SCAN+rVV10 elastic constants in VASP, 6 runs (97 to 104 atoms): 862 to 1,381 s each on 16 vCPUs (AMD EPYC, Intel Xeon).", "HSE06 levels in VASP, 4 runs (99 atoms): 151 to 233 s each on 16 vCPUs (AMD EPYC, Intel Xeon).", "r²SCAN optical spectrum in VASP, 4 runs (99 atoms): 697 to 1,494 s each on 16 vCPUs (AMD EPYC)."]}